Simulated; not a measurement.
{"formula": "CsTlBr3", "space_group": "R-3", "property": "effective masses", "method": {"name": "r²SCAN+rVV10 without spin–orbit coupling or phonons, as the bare bands' conductivity masses, averaged over each edge's carriers at 300 K", "program": "The DFT code and BoltzTraP2 26.3.1", "known_error": "In our tests against HSE06 with spin–orbit coupling, r²SCAN's mean masses were 8% off for the electrons of 12 semiconductors and 13% off for the holes of nine, which were mostly too light."}, "notes": ["A carrier's mass is the harmonic mean over directions.", "The distance to the next band is the least at one k-point, among the states within 0.1 eV of the edge.", "Spin–orbit coupling on its heavy atoms can change the masses markedly.", "Coordinates of k are in the reciprocal axes of the conventional cell."], "caution": "The crystal's structure or ground state is in some doubt; see the notes after the results.", "structure": {"cell": {"a": 8.32, "c": 19.149}, "sites": [["Cs", "6c", 0, 0, 0.2503], ["Tl", "3a", 0, 0, 0], ["Tl", "3b", 0, 0, 0.5], ["Br", "18f", 0.0253, 0.4558, 0.749]], "relaxed_in": "r²SCAN+rVV10", "starting_structure": "a calculated one from the Open Quantum Materials Database"}, "values": {"electron_mass_mₑ": 0.3, "electron_masses_by_direction_mₑ": {"in the ab plane": 0.26, "along c": 0.42}, "electron_density_of_states_mass_mₑ": 0.67, "effective_density_of_conduction_states_at_300_K_per_cm3": 1.4e+19, "conduction_bottom_at": "zone-boundary point k = (0.5, 0, 0.5)", "distance_to_the_next_conduction_band_eV": 3.98, "hole_mass_mₑ": 0.66, "hole_masses_by_direction_mₑ": {"in the ab plane": 0.62, "along c": 0.77}, "hole_density_of_states_mass_mₑ": 3.6, "effective_density_of_valence_states_at_300_K_per_cm3": 1.7e+20, "valence_top_at": "zone-boundary point k = (0, 0.5, 1)", "distance_to_the_next_valence_band_eV": 1.01}, "ground_state": {"method": "r²SCAN+rVV10", "program": "dft", "energy_above_hull_meV_per_atom": 18, "magnetic_order": "none"}, "notes_on_the_results": {"notes": ["The remaining notes are on the crystal's structure and ground state.", "At its size, the gap in r²SCAN+rVV10 is typically 20 to 40% too narrow, by our tests, and can be under half the real one."]}, "run_times": {"this_property": ["r²SCAN+rVV10 single point with band energies, 6 runs (10 atoms, 4×4×4 k-mesh): from 7 s (bands at 263 k-points) to 27 s (bands at 320 k-points) on 16 vCPUs, summing to 93 s.", "BoltzTraP2, band interpolation and Boltzmann transport (10 atoms, 2 bands, 728 irreducible k-points): 17 s on 4 vCPUs (AMD EPYC).", "Together these used 26 vCPU-minutes."]}}